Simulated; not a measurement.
{"fragment": "SiFN(CH3)2", "formula": "SiC2H6NF", "face": "hexagonal MoSi₂(10-11)", "about": "Part of a network of reactions for the thermal atomic layer deposition of MoSi2 on itself. The slab was cut from the crystal at rev-vdW-DF2's lattice (a = 4.612, c = 6.600 Å), and is 6.8 Å thick, with its lowest 45% of atoms held and Si outermost. In rev-vdW-DF2 it had the lowest surface energy, by only 0.7%, of 24 endings of 6 low-index faces that aren't polar, each in its smallest cell, at chemical potentials midway between those of the film's equilibria with its two neighbouring solids. In rev-vdW-DF2's tests of this slab with Cl, CO and an adatom, a finer k-mesh than the energies' moved an energy of adsorption by up to 0.02 eV (1.5%), a wider cell (where the site was the same) by 0.02 eV (1.3%), and more held layers by 0.03 eV (2.0%), where the percentages are of those energies' mean size. The solid MoSi2 of a cycle's reactions is the usual form, against which this one's static energy is +0.028 eV an atom in rev-vdW-DF2. The film is taken to be this form of the crystal, though it may grow in another, or be amorphous.", "method": "Plane-wave PAW DFT. rev-vdW-DF2 made the structures and vibrations, from starts that learned potentials proposed, and r²SCAN+rVV10, optB88-vdW and RPBE are single points on those structures. optB88-vdW is close kin to rev-vdW-DF2, so their agreement shows little, and RPBE has no dispersion, so it binds large fragments too weakly. A star marks what is adsorbed. Each fragment is alone in its cell on a clean face, where a film that grows is crowded and rough. Energies are electronic, with no zero-point energy unless they say so. The slab is Mo18Si42, with its lowest 27 atoms held, in a cell of 1.07 nm² by 25 Å, with a dipole correction. Its k-mesh is 2×2 shifted for structures and 3×3 for energies, which are extrapolated from a Gaussian smearing of 0.2 eV. Each energy had a search for lower electronic states. rev-vdW-DF2's also tested for a magnet, and the other methods have spin only where it found one. Free molecules and solids were relaxed in rev-vdW-DF2 too, in cells and meshes of their own, and each method has one cutoff for them and the slab. Atoms count as bonded within 1.22 times the sum of their covalent radii plus 0.1 Å, and hollows of different stacking aren't told apart. Wavenumbers are with the slab held still, so by the reduced mass the stretch of a bond to one of its atoms is too low, by up to about half where that atom is much the lighter.", "search": "The learned potential PET-MAD relaxed 112 starts, which were made by docking it at random sites. It then tried 96 changes to the lowest. Another learned potential relaxed 144 more starts. DFT relaxed 5 of the proposed structures.", "known_errors": ["Against 9 binding energies of H, O and small molecules on Ru, Rh and Ir, derived from measurements, the mean absolute error was 0.33 eV (29% of the mean size) in rev-vdW-DF2, 0.49 (43%) in r²SCAN+rVV10, 0.33 (29%) in optB88-vdW and 0.29 (25%) in RPBE. In rev-vdW-DF2, all of them were too strong. RPBE's error is mostly that of NH₃ and two alkanes, which it binds too weakly or not at all. In rev-vdW-DF2, 7 differences between them of over 0.2 eV (0.61 on average) were 25% off, and 100% had the right sign. So rev-vdW-DF2 missed our pass mark (0.2 eV and 25%, with differences under 50% off and 85% right in sign). Trends between faces are barely tested. No measured case had a halogen, a precursor or a large ligand, or was on Mo or a compound.", "A random 75 early fragments were searched again, about three times as hard and from another seed. In rev-vdW-DF2 that found a state over 0.1 eV lower (3% of a mean formation energy) in 6 of them, by at most 0.8 eV. The larger ones among them had had about 50 to 65 starts on PET-MAD, where later ones have 112."], "first_starts_that_became_something_else_on_PET-MAD": {"SiN(CH3)2* + F*": 5}, "formation_energy_eV": {"reaction": "2 CH4(g) + NH3(g) + SiH4(g) + HF(g) → SiFN(CH3)2* + 5 H2(g)", "rev-vdW-DF2": -1.22, "r²SCAN+rVV10": -1.15, "optB88-vdW": -1.17, "RPBE": 0.51, "range": "1.73 eV, 171% of their mean size (0.07 eV without RPBE)", "signs": "differ, but only by RPBE's"}, "in_rev-vdW-DF2": {"bonded": "N to 1 Si; Si to 2 Mo and 3 Si", "bonds_to_the_slab_Å": {"N5–Si(s)": [1.95], "Si10–Mo(s)": [2.59, 2.6], "Si10–Si(s)": [2.62, 2.67, 2.88]}, "own_bonds_Å": {"C1–N5": 1.49, "N5–C6": 1.49, "N5–Si10": 1.96, "Si10–F11": 1.64}, "bader_charge_e": -0.4, "bader_charges_e": {"C1": 0.27, "N5": -1.48, "C6": 0.27, "Si10": 1.23, "F11": -0.87}, "work_function_eV": {"clean": 5.07, "with_it": 4.4}, "d_band_centre_of_the_bonded_atoms_when_clean_eV": -0.19, "largest_move_of_a_slab_atom_Å": 0.21, "poses_and_their_eV_above_it_on_the_structures_mesh": [["N to 1 Si; Si to 2 Mo and 3 Si", 0.0], ["N to 1 Si; Si to 1 Mo and 2 Si", 0.09], ["N to 1 Si; Si to 2 Mo and 2 Si", 0.33], ["Si to 1 Mo and 1 Si", 0.41], ["N to 1 Si; Si to 4 Si", 0.58]], "structure_Å": "C1 0.00 0.00 2.26; H2 -0.89 0.32 1.72; H3 -0.17 -1.03 2.62; H4 0.17 0.66 3.12; N5 1.20 0.01 1.38; C6 2.31 -0.56 2.19; H7 2.07 -1.60 2.47; H8 2.45 0.05 3.09; H9 3.25 -0.56 1.61; Si10 1.87 1.65 0.55; F11 2.50 2.24 1.95; Si(s) 0.91 -0.63 -0.44; Mo(s) 3.05 0.76 -1.57; Mo(s) 1.66 3.57 -1.20; Si(s) 4.12 3.03 -0.60; Si(s) -0.61 2.23 -0.03"}, "run_times": ["a search for a fragment's poses with the learned potential PET-MAD (71 atoms): 1,125 s on 16 vCPUs (Intel Xeon).", "relaxations with a learned potential, and not DFT (71 atoms): 22 s on one shared H100.", "rev-vdW-DF2 relaxation of a slab, 6 runs (60 to 71 atoms): 35 to 301 s each on 16 vCPUs (AMD EPYC, Intel Xeon).", "rev-vdW-DF2 single point on a slab, with a search for lower electronic states, 4 runs (60 to 71 atoms): 21 to 364 s each on 16 vCPUs (AMD EPYC, Intel Xeon).", "r²SCAN+rVV10 single point on a slab, with a search for lower electronic states, 2 runs (60 to 71 atoms): 94 to 169 s each on 16 vCPUs (Intel Xeon).", "optB88-vdW single point on a slab, with a search for lower electronic states, 2 runs (60 to 71 atoms): 38 to 71 s each on 16 vCPUs (Intel Xeon).", "RPBE single point on a slab, with a search for lower electronic states, 2 runs (60 to 71 atoms): 26 to 33 s each on 16 vCPUs (AMD EPYC, Intel Xeon).", "rev-vdW-DF2 force constants of an adsorbate by finite differences in the DFT code, 2 runs (71 atoms): 305 to 399 s each on 16 vCPUs (AMD EPYC, Intel Xeon)."]}